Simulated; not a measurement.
{"material": "GaN with Y on 16.7% of the cation sites, as a (0001) film at +1% biaxial strain", "series": ["GaN with 8 X on cation sites, in a cell of 48 formula units, as a film at +1% strain: the element X changes", "Wurtzites with 8 Y on cation sites, in a cell of 48 formula units, as a film at +1% strain: the host changes", "GaN with n Y on cation sites, in a cell of 48 formula units, as a film at +1% strain: the number n changes", "GaN with 8 Y on cation sites, in a cell of 48 formula units, as a film: the strain changes"], "method": "Plane-wave PAW DFT in our DFT code, with static nuclei, in a neutral periodic cell of 48 formula units, Ga40Y8N48. Structures were searched with the learned potential PET-MAD, which also proposed the steps, and relaxed on r²SCAN+rVV10's forces at the k-point (¼, ¼, ¼). Values in r²SCAN, PBEsol and LDA are each relaxed again in that functional, on its own lattice, and HSE06's are single points on the r²SCAN+rVV10 structures. Energies, gaps and charges are taken on four k-points that include Γ, after a search for lower electronic states, which also tries spin in the main method, and in the others if the gap is narrow. A gap is between the last filled and the first empty level there, a defect's included. The smooth cutoff is centred at 570 eV, or 510 eV in HSE06. The film is a bulk cell with no surfaces, whose plane is held at this strain from the same composition's stress-free wurtzite phase (positive is tensile). Its height is free. The cations are in one fixed quasi-random arrangement. Coordinations are Hoppe's effective ones, with their weighted bond lengths. The dopants' and vacancies' sites aren't searched again in the reversed state, so it can differ in energy. Uniform reversal is a climbing elastic band on which the columns of atoms along c are held in step. The atoms are otherwise free. A barrier is its top over the starting state. That top wasn't tested for a second unstable direction, so a lower way may lie beside it. The polarisation is half the charge that a reversal moves along c, by Berry phases. Those phases, and the images' and the reversed state's energies, are at (¼, ¼, ¼). The steepest slope is the field along c at which the band's own path would run downhill throughout. Nothing is relaxed in a field, so it only estimates the intrinsic coercive field. Real films switch by nuclei and moving walls, at lower fields. The free path holds no atoms, and its barrier depends on the cell's size. It was searched with PET-MAD, on which its way between the saddles rests. The other methods have only the saddle that is highest in the main one.", "known_errors": ["The checks against measurements give mean differences, for r²SCAN+rVV10 unless another method is named. Our marks were set beforehand. A value's is in brackets, and changes between compositions or stresses have to be within 50% of their size, with 80% going the right way.", "The polarisation, against the remanent one of AlScN, AlBN, AlYN, AlGdN, GaScN and ZnMgO films: 7% off on 15 values (mark 10%); the changes are 37% off; 6 of 6 go the right way. This met our marks.", "The steepest slope of a uniform reversal's energy against its polarisation, in stress-free cells, against alloy films' coercive fields: 4.0 times as large on 9 values (mark 50%). This missed our marks. In clamped AlScN it's 6 times. Films switch by nuclei and moving walls.", "That slope's relative changes, against those of coercive fields: the changes are 39% off; 12 of 14 go the right way. This met our marks.", "Barriers have no measured values. Other dopants weren't checked, nor the effects of vacancies.", "VASP's r²SCAN+rVV10 differs by 1% on 6 barriers (of 228 meV per formula unit on average).", "In undoped crystals, on 24 barriers (of 409 meV per formula unit on average), the differences from the RPA are 3% for r²SCAN+rVV10, 4% for r²SCAN, 8% for PBEsol, 4% for LDA and 2% for HSE06.", "The free path is searched twice, the second time harder, and the lower sound one is kept. ", "Our DFT code warns that the Berry phases' mesh is coarse, but 2×2×4 k-points changed 7 polarisations by 0.2% at most.", "Another quasi-random arrangement of the dopants changed 12 uniform barriers by 4% on average, and 19 meV per formula unit at most."], "starting_state": {"r²SCAN+rVV10": {"a_A": 3.317, "c_A": 5.204, "c_over_a": 1.569, "mean_u": 0.3859, "least_and_most_buckling_of_a_column_A": [0.27, 0.68], "volume_per_cation_site_A3": 24.8, "by_element": {"Ga": {"coordination": 4.0, "bond_A": 1.967, "bader_charge_e": 1.63}, "Y": {"coordination": 4.0, "bond_A": 2.225, "bader_charge_e": 2.0}, "N": {"coordination": 3.8, "bond_A": 1.987, "bader_charge_e": -1.7}}, "mean_stress_in_the_plane_GPa": 3.2}, "gap_eV": {"r²SCAN+rVV10": 2.19, "HSE06": 3.01}}, "uniform_reversal": {"by the layered hexagonal structure": {"motion": "Each buckled layer flattens, and buckles the other way.", "barrier_meV_per_formula_unit": {"r²SCAN+rVV10": 402.8, "r²SCAN": 400.0, "PBEsol": 377.2, "LDA": 395.6, "HSE06": 404.8}, "polarisation_uC_per_cm2": {"r²SCAN+rVV10": 116.0, "r²SCAN": 115.6, "PBEsol": 115.8, "LDA": 117.9}, "steepest_slope_as_a_field_there_and_back_MV_per_cm": {"r²SCAN+rVV10": [34.0, 34.1], "r²SCAN": [33.9, 34.0], "PBEsol": [31.7, 32.0], "LDA": [33.6, 33.8]}, "reversed_state's_energy_meV_per_formula_unit": {"r²SCAN+rVV10": 2.0, "r²SCAN": 1.8, "PBEsol": 1.6, "LDA": 1.9}, "r²SCAN+rVV10": {"anions'_mean_travel_against_the_cations_A": 1.187, "effective_charge_of_an_anion_over_that_travel_e": -3.03, "images": {"charge_switched_uC_per_cm2": [0.0, 5.3, 19.0, 39.0, 62.2, 88.3, 116.3, 145.2, 172.1, 195.3, 214.5, 227.3, 232.0], "energy_meV_per_formula_unit": [0.0, 9.5, 55.3, 151.3, 269.2, 365.7, 403.2, 363.1, 260.6, 141.2, 50.0, 9.5, 2.0], "largest_force_left_eV_per_A": 0.05}}, "top": {"r²SCAN+rVV10": {"a_A": 3.317, "c_A": 5.01, "c_over_a": 1.51, "mean_u": 0.5001, "least_and_most_buckling_of_a_column_A": [-0.01, 0.01], "volume_per_cation_site_A3": 23.87, "by_element": {"Ga": {"coordination": 3.2, "bond_A": 1.886, "bader_charge_e": 1.66}, "Y": {"coordination": 4.3, "bond_A": 2.201, "bader_charge_e": 1.99}, "N": {"coordination": 2.9, "bond_A": 1.903, "bader_charge_e": -1.72}}, "mean_stress_in_the_plane_GPa": -11.3}, "gap_eV": {"r²SCAN+rVV10": 1.93, "HSE06": 2.72}}}}, "lowest_free_path_found": {"search": "PET-MAD relaxed 10 paths, towards 1 reversed state. The one that was kept, by its r²SCAN+rVV10 top, began as the route by the layered hexagonal structure, taken by single columns. It has 18 high summits in PET-MAD, of which r²SCAN+rVV10 refined 1.", "barrier_meV_per_formula_unit": {"r²SCAN+rVV10": 86.3, "r²SCAN": 81.8, "PBEsol": 81.7, "LDA": 86.9, "HSE06": 80.9}, "r²SCAN+rVV10": {"barrier_eV_per_cell": 4.14, "barrier_over_the_lowest_uniform_one": 0.21, "columns_at_the_top": {"under a fifth of the way": 15, "on their way": 1, "over four fifths of the way": 8}}, "top": {"r²SCAN+rVV10": {"a_A": 3.317, "c_A": 5.262, "c_over_a": 1.586, "mean_u": 0.4598, "least_and_most_buckling_of_a_column_A": [-0.68, 0.7], "volume_per_cation_site_A3": 25.07, "by_element": {"Ga": {"coordination": 3.9, "bond_A": 1.958, "bader_charge_e": 1.64}, "Y": {"coordination": 4.0, "bond_A": 2.23, "bader_charge_e": 2.01}, "N": {"coordination": 3.7, "bond_A": 1.977, "bader_charge_e": -1.7}}, "mean_stress_in_the_plane_GPa": 1.4}, "gap_eV": {"r²SCAN+rVV10": 1.99, "HSE06": 2.81}}}, "changes": {"from": "GaN with Y on 16.7% of the cation sites, as a (0001) film at 0% biaxial strain", "the barrier to uniform reversal by the layered hexagonal structure, in meV per formula unit": {"r²SCAN+rVV10": -43.9, "r²SCAN": -39.5, "PBEsol": -43.0, "LDA": -46.6, "HSE06": -40.4, "methods_agree_on_the_sign": "yes"}, "the barrier on the lowest free path found, in meV per formula unit": {"r²SCAN+rVV10": -9.0, "r²SCAN": -7.8, "PBEsol": -8.1, "LDA": -9.4, "HSE06": -6.6, "methods_agree_on_the_sign": "yes"}, "the polarisation that reverses by the layered hexagonal structure, in μC/cm²": {"r²SCAN+rVV10": -4.7, "r²SCAN": -4.5, "PBEsol": -4.7, "LDA": -4.9, "methods_agree_on_the_sign": "yes"}}, "r²SCAN+rVV10_structure_at_the_top_by_the_layered_hexagonal_structure": {"cell_A": [[9.952, 0.0, 0.0], [0.0, 11.491, 0.0], [0.0, 0.0, 10.02]], "fractional_positions": {"Ga": "0.0003 0.0033 0.9677; 0.1627 0.2469 0.9650; 0.9985 0.1635 0.2213; 0.1662 0.4091 0.2159; 0.9920 0.9994 0.4744; 0.1547 0.2465 0.4763; 0.9931 0.1685 0.7226; 0.1593 0.4074 0.7227; 0.0062 0.4999 0.9629; 0.1602 0.7568 0.9656; 0.0081 0.6761 0.2152; 0.1632 0.9274 0.2050; 0.9941 0.5018 0.4814; 0.1565 0.7525 0.4712; 0.9958 0.6673 0.7290; 0.1571 0.9243 0.7331; 0.3295 0.0028 0.9684; 0.4983 0.2502 0.9692; 0.3275 0.1717 0.2154; 0.4997 0.3981 0.2217; 0.5060 0.2447 0.4772; 0.3277 0.1610 0.7270; 0.3313 0.4927 0.9667; 0.4982 0.7492 0.9656; 0.4962 0.9300 0.2196; 0.5051 0.7522 0.4775; 0.5048 0.9215 0.7216; 0.8348 0.2567 0.9709; 0.6671 0.1608 0.2268; 0.6734 0.9978 0.4742; 0.8323 0.2491 0.4750; 0.6722 0.1621 0.7183; 0.8396 0.4203 0.7245; 0.6680 0.5013 0.9763; 0.8405 0.7455 0.9724; 0.8411 0.9200 0.2279; 0.6730 0.5005 0.4708; 0.8381 0.7503 0.4740; 0.6798 0.6744 0.7242; 0.8382 0.9155 0.7170", "Y": "0.3288 0.0022 0.4714; 0.5131 0.4086 0.7257; 0.3244 0.6630 0.2123; 0.3279 0.4861 0.4686; 0.3287 0.6728 0.7240; 0.6704 0.9996 0.9706; 0.8433 0.4162 0.2224; 0.6671 0.6741 0.2227", "N": "0.0003 0.0051 0.2150; 0.1583 0.2466 0.2052; 0.9959 0.1615 0.4832; 0.1365 0.4034 0.4729; 0.9942 0.0056 0.7274; 0.1627 0.2432 0.7362; 0.9929 0.1686 0.9612; 0.1675 0.4127 0.9663; 0.0282 0.5173 0.2151; 0.1542 0.7695 0.1883; 0.0019 0.6629 0.4856; 0.1432 0.9098 0.4699; 0.0029 0.4997 0.7293; 0.1449 0.7646 0.7488; 0.9995 0.6626 0.9587; 0.1662 0.9258 0.9686; 0.3292 0.0077 0.2265; 0.5007 0.2369 0.2187; 0.3291 0.1916 0.4678; 0.5257 0.4056 0.4839; 0.3285 0.9963 0.7134; 0.4993 0.2224 0.7264; 0.3323 0.1670 0.9744; 0.4981 0.4164 0.9612; 0.3361 0.4717 0.2321; 0.4909 0.7735 0.2164; 0.3294 0.6825 0.4714; 0.5183 0.9125 0.4842; 0.3186 0.4871 0.7046; 0.5213 0.7580 0.7267; 0.3317 0.6598 0.9678; 0.4802 0.9108 0.9572; 0.6689 0.9975 0.2153; 0.8328 0.2318 0.2403; 0.6681 0.1607 0.4757; 0.8334 0.4179 0.4672; 0.6756 0.9990 0.7296; 0.8300 0.2562 0.7058; 0.6696 0.1868 0.9696; 0.8400 0.4195 0.9795; 0.6471 0.4894 0.2023; 0.8553 0.7598 0.2471; 0.6674 0.6637 0.4674; 0.8326 0.9166 0.4690; 0.6916 0.5153 0.7443; 0.8387 0.7544 0.6994; 0.6701 0.6717 0.9789; 0.8543 0.9037 0.9761"}}, "run_times": ["one route's r²SCAN+rVV10 relaxations and elastic bands in our DFT code, with starts and steps from PET-MAD (96 atoms): 727 s on 8 vCPUs (Intel Xeon).", "a search for paths with PET-MAD, and its r²SCAN+rVV10 saddles in our DFT code, 2 runs (96 atoms): 2,722 to 4,429 s each on 16 vCPUs (AMD EPYC, Intel Xeon).", "r²SCAN+rVV10 single points in our DFT code, with a search for lower electronic states and Bader charges (96 atoms): 1,669 s on 8 vCPUs (Intel Xeon).", "the phases, bands and saddle relaxed again in r²SCAN, in our DFT code, with steps from PET-MAD (96 atoms): 1,589 s on 8 vCPUs (Intel Xeon).", "r²SCAN single points in our DFT code, with a search for lower electronic states (96 atoms): 567 s on 8 vCPUs (Intel Xeon).", "the phases, bands and saddle relaxed again in PBEsol, in our DFT code, with steps from PET-MAD (96 atoms): 1,019 s on 8 vCPUs (Intel Xeon).", "PBEsol single points in our DFT code, with a search for lower electronic states (96 atoms): 50 s on 8 vCPUs (AMD EPYC).", "the phases, bands and saddle relaxed again in LDA, in our DFT code, with steps from PET-MAD (96 atoms): 1,271 s on 8 vCPUs (Intel Xeon).", "LDA single points in our DFT code, with a search for lower electronic states (96 atoms): 265 s on 8 vCPUs (Intel Xeon).", "HSE06 single points in our DFT code, with a search for lower electronic states (96 atoms): 838 s on 16 vCPUs (AMD EPYC).", "r²SCAN+rVV10 single points in our DFT code, with a search for lower electronic states and Berry phases (96 atoms): 660 s on 8 vCPUs (Intel Xeon).", "r²SCAN single points in our DFT code, with a search for lower electronic states and Berry phases (96 atoms): 706 s on 8 vCPUs (Intel Xeon).", "PBEsol single points in our DFT code, with a search for lower electronic states and Berry phases (96 atoms): 148 s on 8 vCPUs (AMD EPYC).", "LDA single points in our DFT code, with a search for lower electronic states and Berry phases (96 atoms): 144 s on 8 vCPUs (Intel Xeon)."]}